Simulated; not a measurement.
{"formula": "Fe2AsSe3", "space_group": "Pm", "property": "plasma frequency and Fermi velocity", "method": {"name": "r²SCAN", "program": "The DFT code and BoltzTraP2 26.3.1", "known_error": "In our tests on 28 metals, its plasma frequencies missed the measured ones by 13% in the median and were mostly too high, most of all in the magnets Fe and FeSn, at 1.7 and 2.6 times the measured."}, "notes": ["BoltzTraP2 interpolated the bands from 5814 irreducible k-points. The sums over the Fermi surface are at 300 K, without spin–orbit coupling. The plasma frequency is Drude's, unscreened. All electrons are taken to have one mean free path λ, which isn't calculated. Correlations that make electrons heavier are left out.", "These are the figures of the magnetic order that is given, and can change much with that order.", "The remaining notes are on the crystal's structure and ground state.", "Without a U, r²SCAN can turn an insulating sulfide or selenide with moments into a metal, as r²SCAN did GaV₄S₈ in our tests, though most such metals had no gap in HSE06 either.", "r²SCAN can give a metal moments that are too large, or that the real one lacks, and can choose the wrong order."], "caution": "Some of these results are doubtful; see the notes after them.", "structure": {"cell": {"a": 4.858, "b": 3.498, "c": 5.814, "beta": 90.81}, "sites": [["Fe", "1a", 0, 0, 0], ["Fe", "1b", 0.5007, 0.5, 0.4993], ["As", "1a", 0.7958, 0, 0.3611], ["Se", "1a", 0.1937, 0, 0.6286], ["Se", "1b", 0.2874, 0.5, 0.1302], ["Se", "1b", 0.7105, 0.5, 0.8691]], "relaxed_in": "r²SCAN", "starting_structure": "a calculated one from the Open Quantum Materials Database"}, "values": {"plasma_frequency_eV": 1.0, "rms_fermi_velocity_1e5_m_per_s": 3.22, "resistivity_times_mean_free_path_1e-16_ohm_m2": 169, "lowest_plasma_frequency_eV": 0.54, "highest_plasma_frequency_eV": 1.48, "resistivity_times_mean_free_path_along_best_axis_1e-16_ohm_m2": 88.7, "resistivity_times_mean_free_path_along_worst_axis_1e-16_ohm_m2": 429}, "ground_state": {"method": "r²SCAN", "program": "dft", "energy_above_hull_meV_per_atom": 85, "magnetic_order": "antiferromagnetic"}, "notes_on_the_results": {"notes": ["The plasma frequency is 1.48 eV along b, 0.72 at 14° from [10−1] and 0.54 at 24° from [101], with a root mean square of 1.00. On their own k-mesh, these sums have 0.061 states per eV and atom at the Fermi level.", "The resistivity times λ is 88.7 × 10⁻¹⁶ Ω m² along b, 240 at 15° from [10−1] and 429 at 24° from the normal to the bc plane, with a harmonic mean of 169.", "In this method it has few carriers, whose number rests on a slight overlap of the bands, so these figures are only rough."]}, "run_times": {"this_property": ["r²SCAN single point with band energies, 19 runs (12 atoms, 420 k-points, spin-polarised): from 44 s (bands at 105 k-points) to 1.7 min (bands at 688 k-points) on 16 vCPUs (AMD EPYC), summing to 27 min.", "BoltzTraP2, band interpolation and Boltzmann transport, 4 runs (12 atoms, 10 bands): from 4 s (105 irreducible k-points) to 31 s (2,066 irreducible k-points) on 4 vCPUs (AMD EPYC), summing to 48 s.", "BoltzTraP2, band interpolation and Boltzmann transport (12 atoms, 10 bands, 5,814 irreducible k-points): 93 s on 32 vCPUs (Intel Xeon).", "Together these used 8.1 vCPU-hours."]}}